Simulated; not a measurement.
{"formula": "Mn2VSe4", "space_group": "C2/m", "property": "magnetic ground state among collinear orders", "method": {"name": "r²SCAN", "program": "dft", "known_error": "On metals of V to Ni other than oxides and halides in our tests, it told rightly whether a magnet has a net moment or is an antiferromagnet in 82 of 96, made strong magnets' net moments 14% too large on average, and gave moments to 13 of 22 that have no magnetic order. Its competing phases and elements may have used one too. Put on one zero, their energies agreed within 0.13 meV per atom in nine of ten, but about one magnetic run in fifty ended in another state."}, "notes": ["The moments are spins alone, and a site's is that within a sphere whose radius is about 0.4 of its atom's shortest bond.", "A label such as Se1 counts that element's sites, in the structure's order.", "The polarisation is averaged over about 0.1 eV.", "Without a U, r²SCAN can turn an insulating sulfide or selenide with moments into a metal, as r²SCAN did GaV₄S₈ in our tests, though most such metals had no gap in HSE06 either.", "r²SCAN can give a metal moments that are too large, or that the real one lacks, and can choose the wrong order."], "caution": "Some of these results are doubtful; see the notes after them.", "structure": {"cell": {"a": 13.185, "b": 3.768, "c": 6.48, "beta": 117.35}, "sites": [["Mn", "4i", 0.268, 0, 0.289], ["V", "2a", 0, 0, 0], ["Se", "4i", 0.1136, 0, 0.4404], ["Se", "4i", 0.3683, 0, 0.0218]], "relaxed_in": "r²SCAN", "starting_structure": "a calculated one from the Alexandria database"}, "values": {"magnetic_order": "ferromagnetic", "kind_of_order_is_decided_in_this_method": true, "net_moment_μB_per_formula_unit": 11.0, "magnetisation_T": 0.9, "site_moments_μB": {"Mn": 4.13, "V": 2.15, "Se1": -0.11, "Se2": -0.05}, "spin_polarisation_at_fermi_level_percent": 100, "whole_band_gap_of_the_insulating_spin_eV": 1.06, "list_of_orders": [{"order": "parallel spins", "energy_meV_per_magnetic_atom": 0}, {"order": "spins opposed in all of the Mn–V pairs at 3.15 Å, all of the Mn–Mn pairs at 3.53 Å, all at 4.02 Å and all of the Mn–V pairs at 4.91 Å", "energy_meV_per_magnetic_atom": 46}, {"order": "spins opposed in all of the Mn–V pairs at 3.15 Å, all of the Mn–Mn pairs at 3.53 Å, none at 4.02 Å and all of the Mn–V pairs at 4.91 Å", "energy_meV_per_magnetic_atom": 49}, {"order": "Mn opposed to V (spins opposed in all of the Mn–V pairs at 3.15 Å, none of the Mn–Mn pairs at 3.53 Å, none at 4.02 Å and all of the Mn–V pairs at 4.91 Å)", "energy_meV_per_magnetic_atom": 88}]}, "ground_state": {"method": "r²SCAN", "program": "dft", "energy_above_hull_meV_per_atom": 33}, "notes_on_the_results": {"notes": ["By their coarse meshes of k-points, the list's energies can be several meV off.", "This is the lowest state found from 15 collinear starts. The list's distances and energies, per Mn or V atom, are from rougher runs with fewer k-points, on the structure relaxed from parallel spins. With the two compared states relaxed and with the full k-points, the best other state lies 28 meV per Mn or V atom higher. The list leaves out further states, from +58 up.", "It is a half-metal, with its gap in the minority spin."]}}